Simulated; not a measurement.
{"formula": "BaCa2Si3O9", "space_group": "P-1", "property": "point defect", "of": {"defect": "N on O's site", "site": ["O", "2i", 0.138, 0.8618, 0.3548]}, "method": {"name": "r²SCAN supercell at one k-point, searched from several starting structures in PBEsol, relaxed in VASP, given its energies by single points in our DFT code, corrected for its size, and set against HSE06's band edges", "program": "VASP 6.6.1 for the supercells' structures, with our DFT code for their energies, our DFT code for the band edges and the permittivity, our DFT code for the search for higher spins, and pydefect 0.10.1 for the correction", "known_error": "Twenty-four acceptors' levels were 0.26 eV from measured ones on average, and mostly too deep; formation energies were 0.5 eV off for Schottky and Frenkel pairs, nearly all in halides, and a like calculation of neutral oxygen vacancies was 0.8 eV off. All those tests but the oxygen vacancies' had VASP's energies for the supercells, and not our DFT code's. For those energies the cells weren't relaxed again in our DFT code, which would usually change the energies only slightly. A capture's relaxation and emission peak are more sensitive to that."}, "notes": ["The remaining notes are on the crystal's structure and ground state.", "The gap in r²SCAN is typically 20 to 30% too narrow, by our tests."], "caution": "Some of these results are doubtful; see the notes after them.", "structure": {"cell": {"a": 6.693, "b": 6.759, "c": 9.622, "alpha": 88.28, "beta": 69.79, "gamma": 77.73}, "sites": [["Ba", "2i", 0.1691, 0.4515, 0.1514], ["Ca", "2i", 0.2261, 0.9379, 0.8277], ["Ca", "2i", 0.2749, 0.2208, 0.4891], ["Si", "2i", 0.2306, 0.7351, 0.4809], ["Si", "2i", 0.2917, 0.9413, 0.1951], ["Si", "2i", 0.3766, 0.4036, 0.7764], ["O", "2i", 0.0385, 0.6407, 0.5866], ["O", "2i", 0.138, 0.8618, 0.3548], ["O", "2i", 0.1534, 0.0087, 0.0892], ["O", "2i", 0.2275, 0.601, 0.8755], ["O", "2i", 0.2337, 0.2669, 0.7366], ["O", "2i", 0.337, 0.8729, 0.5557], ["O", "2i", 0.4001, 0.1134, 0.2328], ["O", "2i", 0.4252, 0.5454, 0.3722], ["O", "2i", 0.4826, 0.7298, 0.1242]], "relaxed_in": "r²SCAN", "starting_structure": "a measured one from the Crystallography Open Database"}, "values": {"host_band_gap_eV": 6.51, "stable_charges": null, "transition_levels": [{"charges": "+2/+1", "above_valence_band_eV": null, "below_conduction_band_eV": null}, {"charges": "+1/0", "above_valence_band_eV": null, "below_conduction_band_eV": null}, {"charges": "0/-1", "above_valence_band_eV": 2.11, "below_conduction_band_eV": 4.4}], "formation_energy_with_fermi_level_at_valence_band_top_eV": {"+2": 0.43, "+1": null, "0": 2.27, "-1": 4.39}, "formation_energy_with_fermi_level_in_mid_gap_eV": 1.13, "growth_for_these_energies": {"favours_the_defect": "most", "chemical_potentials_from_elements_at_0_K_eV": {"N": -1.03, "O": -3.92}, "in_equilibrium_with": ["N₂ gas at 1000 K and 1 bar", "solid Ca₂SiO₄ from the Materials Project", "solid Ba₃Si₆O₉N₄ from the Materials Project"]}, "unpaired_electrons": {"+2": 1, "+1": 0, "0": 1, "-1": 0}, "capture_of_a_carrier": {"charge_before": 0, "captures": "electron", "zero_phonon_line_eV": 4.4, "relaxation_energy_eV": 1.41, "mean_phonon_energy_meV": 78, "huang_rhys_factor": null, "classical_barrier_to_nonradiative_capture_eV": null, "emission_peak_if_radiative_eV": 2.99, "emission_width_at_300_K_eV": 0.82}}, "ground_state": {"method": "r²SCAN", "program": "our DFT code", "energy_above_hull_meV_per_atom": 0, "magnetic_order": "none"}, "notes_on_the_results": {"notes": ["Charges from +3 to −1 were calculated, in a supercell of 90 atoms whose images lie 10.5 Å apart. There, at one mean-value k-point, away from Γ, VASP relaxed 18 defect structures with PBEsol, and then, with r²SCAN, the best at each charge that the defect held. A relaxation stops, often at its first step in the second functional, once it is predicted to gain under 4 meV more in the first or 8 meV in the second, and that gain is counted. One that runs out of steps may have up to 50 meV left. The size correction (after Kumagai and Oba) uses a static permittivity of 8.8 to 12.1 by axis. Of three sites it is on the one that is lowest at a charge of −1, by 1.05 and 1.17 eV in PBEsol. Its other charges were started only there, and on another site its levels may differ. Of the nine sites that O has, only three were calculated.", "Aligned by the mean electrostatic potential, HSE06's valence-band top lies 0.81 eV below r²SCAN's, and its conduction-band bottom 0.24 eV above r²SCAN's, whose gap is 5.47 eV with the supercell's settings. Unless it is said below, a deep level stays put while those edges move, so its depth changes by that edge's shift.", "The formation energies and levels are from single points in our DFT code with r²SCAN, at the same k-point, on the structures that VASP relaxed: the perfect cell's and the defect's at charges of +3, +2, +1, 0 and −1. The elements' energies are our DFT code's too, as the chemical potentials are. The structures, the spins, the orbitals that decide which states count and the relaxation that follows a capture are VASP's. So are r²SCAN's own gap and band edges above.", "At a charge of −1, it has 2 Si at 1.69 Å and 1 Ca at 2.53 Å, where O had 2 Si at 1.68 Å. At a charge of 0, with one unpaired electron and 72% of the atoms' spin on one N, it has 2 Si at 1.75 Å, where O had 2 Si at 1.68 Å. At a charge of +2, with one unpaired electron and 77% of the atoms' spin on one N and one O, it has 1 O at 1.37 Å and 2 Si at 1.79 to 1.85 Å, where O had 2 Si at 1.68 Å, and lies 0.7 Å off the site, and one Si atom has moved 1.0 Å off its site.", "Where a closed shell's last filled and first empty orbitals lay close in energy and were at least partly localised, our DFT code relaxed it in r²SCAN both without spin and as a triplet. For the charge of +3, where they lay 0.07 eV apart, the triplet was then relaxed in VASP too, and there it puts a hole into the valence band, and so isn't counted as a state of the defect; its total energy is 0.44 eV lower than the closed shell's. With the true, wider gap the defect might hold such a triplet, so the spin at +3 is unsure in r²SCAN. No state with opposed spins and no net moment was sought.", "For the charge of +3 the higher spin is passed over only for how its spread carriers are counted. With the true, wider gap the defect might hold them otherwise than in r²SCAN, and that spin might then be the lower. So the energy at a charge of +3 turns on that, and isn't settled. That leaves the list of stable charges unsettled.", "At a charge of 0 the defect can capture an electron from the conduction-band bottom, which frees 4.40 eV. The atoms then move, by 3.3 amu^½ Å in mass-weighted distance, and give 1.41 eV to phonons, so the emission peaks at 2.99 eV. Of that relaxation, 0.48 eV is the correction for the cell's size, mostly for the ions' polarisation beyond it. The motion and its forces are only those within the cell. By the forces that set off that motion, the phonons' mean energy is 78 meV. That makes the band 0.78 eV wide at half its height in the cold, and 0.82 eV at 300 K. The classical barrier to capture and the Huang–Rhys factor are too sensitive to the small forces that were left on the initial structure to be given. Any error in HSE06's gap passes into these energies. Stiff modes rule the phonons' mean energy, so a Huang–Rhys factor made from it would be a lower bound. In our tests in GaN, this method's emission peaks were 0.15 to 0.9 eV too low.", "This method gives each carrier all of its band edge's move from r²SCAN to HSE06, or none of it, though a carrier may really take a part. Carriers that several atoms near the defect share are given none, which may leave the calculated state too low at a charge of +3 and +2. So the energy at a charge of +3 turns on that, and isn't settled.", "The closed shell at a charge of +1 came out unstable beside a stable open one, from whose structure it wasn't started. So a lower form or spin of it may have been missed, and its energy and levels aren't settled.", "These numbers aren't settled, and are only for information. Counted from the valence-band top, the runs put the level (+2/0) at 0.92 eV.", "N₂ and O₂ are taken as no richer than at 1000 K and 1 bar, and all else is at 0 K. With the Fermi level less than 2.12 eV below the conduction-band bottom its energy is below zero, so it would form until it had pushed the Fermi level back.", "Its structure at a charge of +1 isn't described here, and may differ by bonds that are broken or made. Only the nearest neighbours are listed, so longer bonds may be left out. HSE06 often makes so wide a gap too narrow, by a few tenths of an eV or, in the widest, by over 2 eV, so levels may lie further from one edge or both than is given, and one just inside the true gap may be missed. The edges' error also passes into the formation energies of charged states, and of those with a shallow or localised carrier.", "With two or more holes, this defect may have a lower structure than the search found, since the atoms around it can then bond or move in more ways than were tried. So the values that this is likeliest to change aren't given, and the others are for the structures that were found."]}, "run_times": {"this_property": ["Our DFT code, r²SCAN single point (30 atoms, 24 k-points): 13 s on 4 vCPUs (AMD EPYC).", "Our DFT code, HSE06 single point with band energies (30 atoms, 18 k-points, bands at 3 k-points): 3.0 min on 16 vCPUs (AMD EPYC).", "Our DFT code, r²SCAN single point with band energies (30 atoms, 60 k-points, bands at 4 k-points): 13 s on 16 vCPUs (AMD EPYC).", "Our DFT code, r²SCAN DFPT Γ-point phonons, permittivity and Born charges with their ground state (30 atoms, 24 k-points, further k-points of its own for the field's response): 80 s on 16 vCPUs (AMD EPYC).", "pydefect, finite-size charge corrections, 23 runs: 2 to 3 s each on 4 vCPUs (AMD EPYC), summing to 55 s.", "Our DFT code, r²SCAN relaxation of a supercell's atoms, to compare its spins, 2 runs (90 atoms, 1 k-point): 2.6 min (3 steps) and 10 min (spin-polarised, 10 steps) on 4 vCPUs (Intel Xeon).", "Our DFT code, r²SCAN single point, 6 runs (90 atoms, 1 k-point): from 18 s to 1.9 min (spin-polarised) on 4 vCPUs (Intel Xeon), summing to 5.8 min.", "Its runs, timed or not, include those on the perfect crystal, and any on an element, but not those behind its hull of competing phases."]}}